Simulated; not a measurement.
{"formula": "LaAg", "space_group": "Pm-3m", "property": "relaxed structure and formation energy", "method": {"name": "r²SCAN", "program": "dft", "known_error": "On alloys and other crystals with few anions or none in our tests, it missed measured formation enthalpies by 0.05 eV per atom and volumes by 1.5% on average."}, "notes": ["A learned potential took the relaxation's first steps, and DFT finished it. No distortion of lower symmetry was looked for, except any that an order of spins or orbitals brings, so the crystal may be unstable against one.", "The hull is built from a list of measured and predicted phases of these elements, in the same method. Most of those were relaxed by a learned potential and then loosely by DFT, which in a few left the potential's cell as it was.", "In our tests the cohesive energies of 22 transition metals missed by 0.4 eV per atom on average, and a compound carries its elements' errors in proportion.", "The states at the Fermi level are averaged over about 0.1 eV.", "The formation energy is relative to double hcp La and fcc Ag.", "A real form can lie above another if it is made at high pressure or temperature. DFT can also misrank two forms, as r²SCAN puts rutile above anatase, and hcp Co above bcc."], "values": {"formation_energy_eV_per_atom": -0.26, "energy_above_hull_meV_per_atom": 8, "cohesive_energy_eV_per_atom": 3.66, "band_gap_eV": 0.0, "states_at_fermi_level_per_eV_per_atom": 0.75, "unenhanced_sommerfeld_coefficient_mJ_per_K2_per_mol_of_atoms": 1.76, "density_g_per_cm3": 7.37, "volume_Å3_per_atom": 27.79, "magnetic_order": "none", "dimensions_of_bonding": 3, "is_polar": false, "nearest_neighbours_Å": {"La–Ag": 3.31}, "neighbours": {"La": "8 Ag at 3.31 Å and 6 La at 3.82 Å", "Ag": "8 La at 3.31 Å [cube]"}, "shortest_distances_of_other_pairs_Å": {"Ag–Ag": 3.82}, "lowest_mixture_of_other_formulas": [{"formula": "LaAg2", "space_group": "Imma", "share_of_atoms": 0.5, "formation_energy_eV_per_atom": -0.3, "structure_is_from": "the Materials Project"}, {"formula": "La2Ag", "space_group": "Pnma", "share_of_atoms": 0.5, "formation_energy_eV_per_atom": -0.181, "structure_is_by_analogy": true}], "energy_above_that_mixture_meV_per_atom": -19}, "measured": ["The measured bulk modulus is 48.9 GPa, at 270 K (quoted by Vaitheeswaran et al., Journal of Physics: Condensed Matter, 2012).", "The measured superconducting critical temperature is about 1 K, by resistivity and heat capacity, on an arc-melted sample (Kumar et al., arXiv:0801.0363, 2008).", "The measured elastic constants are C₁₁ = 60.3 GPa, C₁₂ = 43.2 GPa and C₄₄ = 20.9 GPa, at 270 K (quoted by Vaitheeswaran et al., Journal of Physics: Condensed Matter, 2012).", "Measured: Sommerfeld coefficient 4.95 mJ/(K²·mol of atoms).", "Measured: Sommerfeld coefficient 3.85 mJ/(K²·mol of atoms) (CsCl type).", "Measured: volume 26.58 Å³/atom (diffraction)."], "structure": {"cell": {"a": 3.816}, "sites": [["La", "1a", 0, 0, 0], ["Ag", "1b", 0.5, 0.5, 0.5]], "relaxed_in": "r²SCAN", "before_relaxation": {"source": "a calculated one from the Materials Project", "space_group": "Pm-3m", "cell": {"a": 3.811}, "sites": [["La", "1a", 0, 0, 0], ["Ag", "1b", 0.5, 0.5, 0.5]]}}, "notes_on_the_results": {"notes": ["The crystal lies 8 meV per atom above another structure of this formula, one built by analogy with a form of LaAu, in space group Pnma. That structure has a formation energy of −0.268 eV per atom and 28.6 Å³ per atom, and is listed with 8 atoms in its primitive cell. On its own mesh of k-points, that structure's gap is zero in r²SCAN.", "The relaxed crystal is itself among the listed phases, one from the Materials Project, and the Materials Project or the COD lists a sample in its space group.", "No lower state came from starting with parallel or opposed spins."]}, "run_times": {"relaxation_and_ground_state": ["The learned potential PET-MAD, first guess at the structure, which DFT may not use (2 atoms): 10 s on 4 vCPUs (AMD EPYC).", "r²SCAN single point, 9 runs: from 1 s (2 atoms, 11×11×11 k-mesh, light settings) to 12 s (4 atoms, 512 k-points, spin-polarised, light settings) on 4 vCPUs, summing to 49 s.", "r²SCAN relaxation, 2 runs (2 atoms, 4 steps): 11 s (13×13×13 k-mesh) and 17 s (4,000 k-points) on 4 vCPUs (Intel Xeon 6975P-C).", "r²SCAN single point with band energies (2 atoms, 864 k-points, bands at 140 k-points): 4 s on 4 vCPUs (Intel Xeon 6975P-C).", "Together these used 6.1 vCPU-minutes."]}}